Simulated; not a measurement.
{"formula": "K3ScSi2O7", "space_group": "P6_3/mmc", "property": "band gap", "method": {"name": "HSE06, without phonons or spin–orbit coupling, but for the values that name the coupling", "program": "dft"}, "values": {"band_gap_eV": 5.25, "gap_type": "direct", "valence_top_at": "Γ", "conduction_bottom_at": "Γ", "least_direct_gap_eV": 5.25, "band_gap_with_spin_orbit_eV": 5.25}, "structure": {"cell": {"a": 5.617, "c": 13.713}, "sites": [["K", "2b", 0, 0, 0.25], ["K", "4f", "1/3", "2/3", 0.5914], ["Sc", "2a", 0, 0, 0], ["Si", "4f", "1/3", "2/3", 0.1292], ["O", "2c", "1/3", "2/3", 0.25], ["O", "12k", 0.175, 0.35, 0.0922]], "relaxed_in": "r²SCAN", "starting_structure": "a measured one from the Crystallography Open Database"}, "ground_state": {"method": "r²SCAN", "program": "dft", "energy_above_hull_meV_per_atom": 0, "band_gap_eV": 4.2, "magnetic_order": "none"}, "notes_on_the_results": {"notes": ["Spin–orbit coupling doesn't change the gap in r²SCAN on this structure, and so is taken not to change HSE06's."], "on_the_method": {"known_error": "In our tests on crystals other than halides to which it gave 4 to 6 eV, HSE06 missed 14 measured band gaps by 0.4 eV on average, nearly always too narrow, and 28 edges of absorption by as much, either way."}}, "run_times": {"this_property": ["HSE06 single point with band energies (26 atoms, 32 k-points, bands at 2 k-points): 23 s on 16 vCPUs (AMD EPYC).", "r²SCAN+SOC single point with band energies (26 atoms, 32 k-points, with a search for the band edges over many further k-points): 16 s on 16 vCPUs (AMD EPYC).", "Together these used 10 vCPU-minutes.", "Of these, the runs added for a study of the band edges with spin–orbit coupling (methods run: r²SCAN+SOC) used 4.3 vCPU-minutes.", "A calculation may also rest on runs that weren't added for it."]}}